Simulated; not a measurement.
{"formula": "CaAu9Bi2", "space_group": "R-3m", "property": "relaxed structure and formation energy", "method": {"name": "r²SCAN", "program": "our DFT code", "known_error": "On alloys and other crystals with few anions or none in our tests, it missed measured formation enthalpies by 0.05 eV per atom and volumes by 1.5% on average. Its competing phases and elements may have used any of our builds. Put on one zero, their energies agreed within 0.13 meV per atom in nine of ten, but about one magnetic run in fifty ended in another state."}, "notes": ["A learned potential took the relaxation's first steps, and DFT finished it. No distortion of lower symmetry was looked for, except any that an order of spins or orbitals brings, so the crystal may be unstable against one.", "The values with spin–orbit coupling rest on a further run, with no atom moved. All the others leave it out. In our tests on six compounds, our DFT code and VASP differed by 0.01 eV per atom on average in the coupling's effect on the formation energy.", "The hull is built from a list of measured and predicted phases of these elements, in the same method. Most of those were relaxed by a learned potential and then loosely by DFT, which in a few left the potential's cell as it was.", "In our tests the cohesive energies of 22 transition metals missed by 0.4 eV per atom on average, and a compound carries its elements' errors in proportion.", "Without spin–orbit coupling, which lowers free atoms of Tl, Pb, Bi and Po, the cohesive energy is too high.", "The states at the Fermi level are averaged over about 0.1 eV.", "A label such as Au1 counts that element's sites, in the structure's order.", "The formation energy is relative to fcc Ca, fcc Au and rhombohedral Bi."], "structure": {"cell": {"a": 5.613, "c": 27.903}, "sites": [["Ca", "3a", 0, 0, 0], ["Au", "3b", 0, 0, 0.5], ["Au", "6c", 0, 0, 0.3333], ["Au", "18h", 0.1657, 0.8343, 0.2508], ["Bi", "6c", 0, 0, 0.148]], "relaxed_in": "r²SCAN", "before_relaxation": {"source": "a calculated one from the Alexandria database", "space_group": "R-3m", "cell": {"a": 5.649, "c": 28.311}, "sites": [["Ca", "3a", 0, 0, 0], ["Au", "3b", 0, 0, 0.5], ["Au", "6c", 0, 0, 0.3332], ["Au", "18h", 0.1656, 0.8344, 0.2505], ["Bi", "6c", 0, 0, 0.1484]]}}, "values": {"formation_energy_eV_per_atom": -0.195, "energy_above_hull_meV_per_atom": 35, "cohesive_energy_eV_per_atom": 3.32, "band_gap_eV": 0.0, "states_at_fermi_level_per_eV_per_atom": 0.37, "unenhanced_sommerfeld_coefficient_mJ_per_K2_per_mol_of_atoms": 0.86, "density_g_per_cm3": 14.6, "volume_Å3_per_atom": 21.15, "magnetic_order": "none", "formation_energy_with_spin_orbit_eV_per_atom": -0.183, "band_gap_with_spin_orbit_eV": 0.0, "states_at_fermi_level_with_spin_orbit_per_eV_per_atom": 0.38, "dimensions_of_bonding": 3, "is_polar": false, "nearest_neighbours_Å": {"Au–Au": 2.79, "Ca–Au": 3.24, "Au–Bi": 3.28}, "neighbours": {"Ca": "18 Au (6 at 3.24 and 12 at 3.63 Å) and 2 Bi at 4.13 Å", "Au1": "6 Au at 2.86 Å and 6 Bi at 3.28 Å [icosahedron]", "Au2": "9 Au (3 at 2.81, 3 at 2.82 and 3 at 3.24 Å) and 3 Ca at 3.24 Å", "Au3": "7 Au at 2.79 to 2.86 Å, 3 Bi (1 at 3.29 and 2 at 3.35 Å) and 2 Ca at 3.63 Å [icosahedron]", "Bi": "12 Au (3 at 3.28, 3 at 3.29 and 6 at 3.35 Å), 3 Bi at 3.40 Å and 1 Ca at 4.13 Å"}, "lowest_mixture_of_other_formulas": [{"formula": "CaAu6", "space_group": "C2/c", "share_of_atoms": 0.583, "formation_energy_eV_per_atom": -0.388, "structure_is_from": "OQMD"}, {"formula": "AuBi", "space_group": "P6_3/mmc", "share_of_atoms": 0.333, "formation_energy_eV_per_atom": -0.012, "structure_is_from": "Alexandria"}, {"formula": "Au", "share_of_atoms": 0.083}], "energy_above_that_mixture_meV_per_atom": 35}, "notes_on_the_results": {"notes": ["Another structure of this formula, one from Alexandria in space group P6_3/mmc, lies 2 meV per atom below the crystal, which counts as a tie, and has nearly the same volume.", "No lower state came from starting with parallel or opposed spins."]}, "run_times": {"relaxation_and_ground_state": ["The learned potential PET-MAD, first guess at the structure, which DFT may not use (12 atoms): 26 s on 4 vCPUs (Intel Xeon).", "Our DFT code, r²SCAN single point, 8 runs (12 atoms): from 16 s (200 k-points, light settings) to 51 s (196 k-points, spin-polarised, light settings) on 4 vCPUs (Intel Xeon), summing to 4.0 min.", "Our DFT code, r²SCAN single point, 4 runs (24 atoms, spin-polarised, light settings): from 14 s (98 k-points) to 40 s (100 k-points) on 16 vCPUs, summing to 1.9 min.", "Our DFT code, r²SCAN relaxation, 2 runs (12 atoms, 5 steps): 7 s (196 k-points) and 28 s (392 k-points) on 16 vCPUs.", "Our DFT code, r²SCAN single point with band energies (12 atoms, 196 k-points, bands at 98 k-points): 23 s on 16 vCPUs (Intel Xeon).", "Our DFT code, r²SCAN single point with density of states (12 atoms, 108 k-points, 864-point k-mesh for the density of states): 16 s on 16 vCPUs (Intel Xeon).", "Our DFT code, r²SCAN+SOC single point with density of states (12 atoms, 108 k-points, 864-point k-mesh for the density of states): 59 s on 16 vCPUs (Intel Xeon).", "Together these used 84 vCPU-minutes."]}}